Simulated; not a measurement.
{"formula": "CdSiN2", "space_group": "I-42d", "property": "surface energy and band edges", "of": {"face": "(1 1 0)", "termination": "N, with CdSi at 0.32 Å beneath it as cut"}, "method": {"name": "r²SCAN on a slab, with HSE06 for the band edges that are marked so", "program": "dft", "known_error": "In our tests on ten faces, ionisation energies were on average 0.4 eV off in HSE06 and 0.8 in r²SCAN, and up to 1.1 and 1.7 too low (MgO), and seven faces' affinities 0.3 and 0.4 eV off on average, and up to 0.9 and 1.2; the surface energy is untested."}, "notes": ["The band edges are the crystal's own, and leave out the face's states in the gap.", "The cut breaks 7.2 Cd–N (2.28 Å) and 7.2 Si–N (1.75 Å) bonds per nm², for the two new faces together.", "The slab is bare and stoichiometric. A learned potential (PET-OMat) chose its cut and starting positions, from which r²SCAN relaxed it, with its middle held. A reconstruction may have been missed.", "The remaining notes are on the crystal's structure and ground state.", "The gap in r²SCAN is typically 20 to 30% too narrow, by our tests."], "values": {"surface_energy_J_per_m2": 1.99, "ionisation_energy_eV": 5.94, "electron_affinity_eV": 3.76, "ionisation_energy_hse06_eV": 6.42, "electron_affinity_hse06_eV": 3.41, "gap_at_face_eV": 1.88, "filled_surface_states_above_valence_top_eV": 0.2, "empty_surface_states_below_conduction_bottom_eV": 0.1, "tensile_surface_stress_averaged_over_directions_N_per_m": 0.5, "outer_atoms_move_out_from_slab_middle_A": {"N": 0.04}}, "structure": {"cell": {"a": 4.801, "c": 8.165}, "sites": [["Cd", "4a", 0, 0, 0], ["Si", "4b", 0, 0, 0.5], ["N", "8d", 0.3429, 0.25, 0.125]], "relaxed_in": "r²SCAN", "starting_structure": "a calculated one from the Alexandria database", "slab": {"atoms": 48, "thickness_A": 20.4, "surface_cell": {"a": 5.31, "b": 5.31, "gamma": 100.5}}}, "ground_state": {"method": "r²SCAN", "program": "dft", "energy_above_hull_meV_per_atom": 23, "magnetic_order": "none"}, "notes_on_the_results": {"notes": ["The remaining notes are on the crystal's structure and ground state.", "Another structure of this formula, one from the Materials Project in space group Pna2_1, lies 6 meV per atom below the crystal."]}, "run_times": {"this_property": ["The learned potential PET-OMat, first guess at the structure, which DFT may not use (8 atoms): 15 s on 4 vCPUs (AMD EPYC).", "The learned potential PET-OMat, screening and relaxations of candidate slabs, 3 runs (at most 128 atoms): from 81 s (1 face) to 10 min (13 faces) on 16 vCPUs (AMD EPYC), summing to 14 min.", "r²SCAN relaxation in a fixed cell, 6 runs (cell with vacuum): from 35 s (48 atoms, 16 k-points, 5 steps) to 70 s (88 atoms, 8 k-points, 5 steps) on 16 vCPUs (AMD EPYC), summing to 4.9 min.", "r²SCAN single point, 9 runs: from 7 s (8 atoms, 128 k-points) to 1.9 min (8 atoms, 2,112 k-points) on 4 vCPUs (AMD EPYC), summing to 5.1 min.", "r²SCAN single point, 7 runs (cell with vacuum): from 20 s (48 atoms, 15 k-points) to 2.9 min (40 atoms, 132 k-points) on 16 vCPUs (AMD EPYC), summing to 6.4 min.", "r²SCAN single point with band energies, 3 runs (cell with vacuum): from 64 s (48 atoms, 16 k-points, bands at 38 k-points) to 2.0 min (80 atoms, 15 k-points, bands at 18 k-points) on 16 vCPUs (AMD EPYC), summing to 4.8 min.", "r²SCAN single point with band energies, 2 runs (8 atoms, bands at 1 k-point): 7 s (5×5×5 k-mesh) and 7 s (75 k-points) on 4 vCPUs (AMD EPYC).", "HSE06 single point with band energies (8 atoms, 5×5×5 k-mesh, bands at 2 k-points): 19 s on 16 vCPUs (AMD EPYC).", "HSE06 single point, 3 runs (cell with vacuum): from 3.4 min (32 atoms, 9 k-points) to 11 min (48 atoms, 6 k-points) on 16 vCPUs (AMD EPYC), summing to 21 min.", "Together these used 14 vCPU-hours.", "These runs were for 4 cuts of its faces together."]}}